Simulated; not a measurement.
{"series": "elimination from an adsorbed fragment, as the site's atoms change (reaction: GeH₃* + H* → GeH₂* + H₂(g); crystal: Si; face: (001)-2×1; cover of the other sites: H; site: the two atoms of one dimer)", "what_changes": "the site's atoms", "about": "These values are gathered from the members' own records, and the series may have further members that aren't given here. A pair of members is compared in the methods that have both. The methods disagree on it if two put it in opposite orders, each by more than any stated margin, and it's otherwise too close to tell if one is within that margin. Signs are counted likewise. A percentage is null where the mean size is within the margin. Agreement between methods doesn't show that they're right.", "quantities": [{"quantity": "the barrier from the lowest earlier minimum on the surface to the saddle, in eV", "methods_and_checks": [{"for": ["at the two atoms of one dimer (Ge–GeH₃ and Ge–H)"], "about": "Plane-wave PAW DFT on slabs in the DFT code, with no zero-point terms. A learned potential proposed the structures, r²SCAN+rVV10 converged them, and any other method is a single point on those. This sort of step hasn't been checked against measurements. Where 17 of our saddles' energies from the gas were set against experiments, mostly for small molecules on silicon and metals, r²SCAN+rVV10 was off by 0.38 eV on average (70% of their mean size), and too low in 16. On the same structures the error was 0.30 eV (55%) in rev-vdW-DF2, 0.28 eV (51%) in RPBE. RPBE has no dispersion term, so can put a state that dispersion binds, as it does a large adsorbed molecule, far too high. The methods' agreement is therefore also counted without it. A value “on a cluster” is a hybrid's on the slab, corrected to the named method on a cluster that is cut from it, and so isn't independent of that hybrid's."}, {"for": ["at the two atoms of one dimer (Si–GeH₃ and Si–H)"], "about": "Plane-wave PAW DFT on slabs in the DFT code, with no zero-point terms. A learned potential proposed the structures, r²SCAN+rVV10 converged them, and any other method is a single point on those. This sort of step hasn't been checked against measurements. Where 17 of our saddles' energies from the gas were set against experiments, mostly for small molecules on silicon and metals, r²SCAN+rVV10 was off by 0.38 eV on average (70% of their mean size), and too low in 16. On the same structures the error was 0.30 eV (55%) in rev-vdW-DF2, 0.28 eV (51%) in RPBE. RPBE has no dispersion term, so can put a state that dispersion binds, as it does a large adsorbed molecule, far too high. The methods' agreement is therefore also counted without it."}], "members": [{"member": "at the two atoms of one dimer (Ge–GeH₃ and Ge–H)", "note": "Its own record lists a doubt. Its largest rise ends at a product far above its lowest.", "r²SCAN+rVV10": 2.19, "HSE06-D3(BJ)": 2.18, "rev-vdW-DF2": 1.78, "RPBE": 1.84, "ωB97M-V on a cluster": 2.41}, {"member": "at the two atoms of one dimer (Si–GeH₃ and Si–H)", "note": "Its own record lists a doubt.", "r²SCAN+rVV10": 2.45, "HSE06-D3(BJ)": 2.47, "rev-vdW-DF2": 2.26, "RPBE": 2.29, "ωB97M-V": 2.82}], "agreement": {"margin": 0.03, "all methods but RPBE and ωB97M-V on a cluster": {"on_each_member's_sign": {"agree": 2, "disagree": 0}, "on_each_pair's_order": {"agree": 1, "disagree": 0}}, "all methods": {"on_each_member's_sign": {"agree": 2, "disagree": 0}, "on_each_pair's_order": {"agree": 1, "disagree": 0}}, "HSE06-D3(BJ) against r²SCAN+rVV10": {"on_each_member's_sign": {"agree": 2, "disagree": 0}, "on_each_pair's_order": {"agree": 1, "disagree": 0}, "mean_difference": 0.005, "mean_absolute_difference_as_percent_of_the_mean_size": 0.6, "mean_absolute_difference_in_changes_between_members_as_percent_of_their_mean_size": 11.5}, "rev-vdW-DF2 against r²SCAN+rVV10": {"on_each_member's_sign": {"agree": 2, "disagree": 0}, "on_each_pair's_order": {"agree": 1, "disagree": 0}, "mean_difference": -0.3, "mean_absolute_difference_as_percent_of_the_mean_size": 12.9, "mean_absolute_difference_in_changes_between_members_as_percent_of_their_mean_size": 84.6}, "RPBE against r²SCAN+rVV10": {"on_each_member's_sign": {"agree": 2, "disagree": 0}, "on_each_pair's_order": {"agree": 1, "disagree": 0}, "mean_difference": -0.255, "mean_absolute_difference_as_percent_of_the_mean_size": 11.0, "mean_absolute_difference_in_changes_between_members_as_percent_of_their_mean_size": 73.1}}}, {"quantity": "the largest rise on the whole way from the reactants to the products, any desorption included, in eV", "methods_and_checks": [{"for": ["at the two atoms of one dimer (Ge–GeH₃ and Ge–H)"], "about": "Plane-wave PAW DFT on slabs in the DFT code, with no zero-point terms. A learned potential proposed the structures, r²SCAN+rVV10 converged them, and any other method is a single point on those. This sort of step hasn't been checked against measurements. Where 17 of our saddles' energies from the gas were set against experiments, mostly for small molecules on silicon and metals, r²SCAN+rVV10 was off by 0.38 eV on average (70% of their mean size), and too low in 16. On the same structures the error was 0.30 eV (55%) in rev-vdW-DF2, 0.28 eV (51%) in RPBE. RPBE has no dispersion term, so can put a state that dispersion binds, as it does a large adsorbed molecule, far too high. The methods' agreement is therefore also counted without it. A value “on a cluster” is a hybrid's on the slab, corrected to the named method on a cluster that is cut from it, and so isn't independent of that hybrid's."}, {"for": ["at the two atoms of one dimer (Si–GeH₃ and Si–H)"], "about": "Plane-wave PAW DFT on slabs in the DFT code, with no zero-point terms. A learned potential proposed the structures, r²SCAN+rVV10 converged them, and any other method is a single point on those. This sort of step hasn't been checked against measurements. Where 17 of our saddles' energies from the gas were set against experiments, mostly for small molecules on silicon and metals, r²SCAN+rVV10 was off by 0.38 eV on average (70% of their mean size), and too low in 16. On the same structures the error was 0.30 eV (55%) in rev-vdW-DF2, 0.28 eV (51%) in RPBE. RPBE has no dispersion term, so can put a state that dispersion binds, as it does a large adsorbed molecule, far too high. The methods' agreement is therefore also counted without it."}], "members": [{"member": "at the two atoms of one dimer (Ge–GeH₃ and Ge–H)", "note": "Its own record lists a doubt. Its largest rise ends at a product far above its lowest.", "r²SCAN+rVV10": 2.22, "HSE06-D3(BJ)": 2.24, "rev-vdW-DF2": 1.79, "RPBE": 1.84, "ωB97M-V on a cluster": 2.41}, {"member": "at the two atoms of one dimer (Si–GeH₃ and Si–H)", "note": "Its own record lists a doubt.", "r²SCAN+rVV10": 2.45, "HSE06-D3(BJ)": 2.47, "rev-vdW-DF2": 2.33, "RPBE": 2.29, "ωB97M-V": 2.82}], "agreement": {"margin": 0.03, "all methods but RPBE and ωB97M-V on a cluster": {"on_each_member's_sign": {"agree": 2, "disagree": 0}, "on_each_pair's_order": {"agree": 1, "disagree": 0}}, "all methods": {"on_each_member's_sign": {"agree": 2, "disagree": 0}, "on_each_pair's_order": {"agree": 1, "disagree": 0}}, "HSE06-D3(BJ) against r²SCAN+rVV10": {"on_each_member's_sign": {"agree": 2, "disagree": 0}, "on_each_pair's_order": {"agree": 1, "disagree": 0}, "mean_difference": 0.02, "mean_absolute_difference_as_percent_of_the_mean_size": 0.9, "mean_absolute_difference_in_changes_between_members_as_percent_of_their_mean_size": 0.0}, "rev-vdW-DF2 against r²SCAN+rVV10": {"on_each_member's_sign": {"agree": 2, "disagree": 0}, "on_each_pair's_order": {"agree": 1, "disagree": 0}, "mean_difference": -0.275, "mean_absolute_difference_as_percent_of_the_mean_size": 11.8, "mean_absolute_difference_in_changes_between_members_as_percent_of_their_mean_size": 134.8}, "RPBE against r²SCAN+rVV10": {"on_each_member's_sign": {"agree": 2, "disagree": 0}, "on_each_pair's_order": {"agree": 1, "disagree": 0}, "mean_difference": -0.27, "mean_absolute_difference_as_percent_of_the_mean_size": 11.6, "mean_absolute_difference_in_changes_between_members_as_percent_of_their_mean_size": 95.7}}}, {"quantity": "the reaction energy, in eV", "methods_and_checks": [{"for": ["at the two atoms of one dimer (Ge–GeH₃ and Ge–H)"], "about": "Plane-wave PAW DFT on slabs in the DFT code, with no zero-point terms. A learned potential proposed the structures, r²SCAN+rVV10 converged them, and any other method is a single point on those. This sort of step hasn't been checked against measurements. Where 17 of our saddles' energies from the gas were set against experiments, mostly for small molecules on silicon and metals, r²SCAN+rVV10 was off by 0.38 eV on average (70% of their mean size), and too low in 16. On the same structures the error was 0.30 eV (55%) in rev-vdW-DF2, 0.28 eV (51%) in RPBE. RPBE has no dispersion term, so can put a state that dispersion binds, as it does a large adsorbed molecule, far too high. The methods' agreement is therefore also counted without it. A value “on a cluster” is a hybrid's on the slab, corrected to the named method on a cluster that is cut from it, and so isn't independent of that hybrid's."}, {"for": ["at the two atoms of one dimer (Si–GeH₃ and Si–H)"], "about": "Plane-wave PAW DFT on slabs in the DFT code, with no zero-point terms. A learned potential proposed the structures, r²SCAN+rVV10 converged them, and any other method is a single point on those. This sort of step hasn't been checked against measurements. Where 17 of our saddles' energies from the gas were set against experiments, mostly for small molecules on silicon and metals, r²SCAN+rVV10 was off by 0.38 eV on average (70% of their mean size), and too low in 16. On the same structures the error was 0.30 eV (55%) in rev-vdW-DF2, 0.28 eV (51%) in RPBE. RPBE has no dispersion term, so can put a state that dispersion binds, as it does a large adsorbed molecule, far too high. The methods' agreement is therefore also counted without it."}], "members": [{"member": "at the two atoms of one dimer (Ge–GeH₃ and Ge–H)", "note": "Its own record lists a doubt. Its largest rise ends at a product far above its lowest.", "r²SCAN+rVV10": 1.1, "HSE06-D3(BJ)": 1.19, "rev-vdW-DF2": 0.98, "RPBE": 0.93}, {"member": "at the two atoms of one dimer (Si–GeH₃ and Si–H)", "note": "Its own record lists a doubt.", "r²SCAN+rVV10": 1.27, "HSE06-D3(BJ)": 1.35, "rev-vdW-DF2": 1.19, "RPBE": 1.1, "ωB97M-V": 1.45}], "agreement": {"margin": 0.03, "all methods but RPBE": {"on_each_member's_sign": {"agree": 2, "disagree": 0}, "on_each_pair's_order": {"agree": 1, "disagree": 0}}, "all methods": {"on_each_member's_sign": {"agree": 2, "disagree": 0}, "on_each_pair's_order": {"agree": 1, "disagree": 0}}, "HSE06-D3(BJ) against r²SCAN+rVV10": {"on_each_member's_sign": {"agree": 2, "disagree": 0}, "on_each_pair's_order": {"agree": 1, "disagree": 0}, "mean_difference": 0.085, "mean_absolute_difference_as_percent_of_the_mean_size": 7.2, "mean_absolute_difference_in_changes_between_members_as_percent_of_their_mean_size": 5.9}, "rev-vdW-DF2 against r²SCAN+rVV10": {"on_each_member's_sign": {"agree": 2, "disagree": 0}, "on_each_pair's_order": {"agree": 1, "disagree": 0}, "mean_difference": -0.1, "mean_absolute_difference_as_percent_of_the_mean_size": 8.4, "mean_absolute_difference_in_changes_between_members_as_percent_of_their_mean_size": 23.5}, "RPBE against r²SCAN+rVV10": {"on_each_member's_sign": {"agree": 2, "disagree": 0}, "on_each_pair's_order": {"agree": 1, "disagree": 0}, "mean_difference": -0.17, "mean_absolute_difference_as_percent_of_the_mean_size": 14.3, "mean_absolute_difference_in_changes_between_members_as_percent_of_their_mean_size": 0.0}}}]}